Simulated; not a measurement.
{"formula": "C10H6Cl6N2Zn", "space_group": "P-4b2", "property": "relaxed structure and formation energy", "method": {"name": "r²SCAN+rVV10", "program": "dft", "known_error": "On molecular and organic crystals with hydrogen in our tests, none with a Hubbard U, it put 14 formation energies 0.1 eV per atom below their measured enthalpies, and made volumes 5% too small, on average. Its competing phases and elements may have used any of our builds. Put on one zero, their energies agreed within 0.13 meV per atom in nine of ten, but about one magnetic run in fifty ended in another state."}, "notes": ["A learned potential took the relaxation's first steps, and DFT finished it. No distortion of lower symmetry was looked for, except any that an order of spins or orbitals brings, so the crystal may be unstable against one.", "The hull is built from a list of measured and predicted phases of these elements, in the same method. Most of those were relaxed by a learned potential and then loosely by DFT, which in a few left the potential's cell as it was.", "The formation energy leaves out zero-point energy, which matters with so much hydrogen.", "An organic compound can lie far above the hull and still keep, since its bonds change only over high barriers.", "The groups are judged by their atoms' distances, and leave out bonds to metals.", "A label such as C1 counts that element's sites, in the structure's order.", "The formation energy is relative to hcp Zn, graphite, N₂ molecules, H₂ molecules and Cl₂ molecules.", "Our list of phases has no other structure of this formula, so none was compared.", "The gap in r²SCAN+rVV10 is typically 20 to 30% too narrow, by our tests."], "structure": {"cell": {"a": 13.631, "c": 3.608}, "sites": [["Zn", "2c", 0, 0.5, 0], ["C", "4g", 0.2429, 0.7429, 0], ["C", "8i", 0.0908, 0.2957, 0.1033], ["C", "8i", 0.1618, 0.2228, 0.1107], ["N", "4g", 0.3873, 0.8873, 0], ["H", "4g", 0.1868, 0.6868, 0], ["H", "8i", 0.0159, 0.2812, 0.1857], ["Cl", "4h", 0.0876, 0.5876, 0.5], ["Cl", "8i", 0.1067, 0.8694, 0.7393]], "relaxed_in": "r²SCAN+rVV10", "before_relaxation": {"source": "a measured one from the Crystallography Open Database", "space_group": "P-4b2", "cell": {"a": 13.796, "c": 3.637}, "sites": [["Zn", "2c", 0, 0.5, 0], ["C", "4g", 0.244, 0.744, 0], ["C", "8i", 0.0907, 0.2963, 0.1007], ["C", "8i", 0.1612, 0.224, 0.1069], ["N", "4g", 0.3876, 0.8876, 0], ["H", "4g", 0.1937, 0.6937, 0], ["H", "8i", 0.024, 0.2804, 0.1711], ["Cl", "4h", 0.0868, 0.5868, 0.5], ["Cl", "8i", 0.1087, 0.8704, 0.7489]]}}, "values": {"formation_energy_eV_per_atom": -0.238, "energy_above_hull_meV_per_atom": 228, "cohesive_energy_eV_per_atom": 4.65, "band_gap_eV": 3.4, "gap_is_direct": false, "least_direct_gap_eV": 3.62, "density_g_per_cm3": 2.14, "volume_Å3_per_atom": 13.41, "magnetic_order": "none", "covalent_groups_of_non_metals_per_formula_unit": {"C5H3Cl2N": 2}, "dimensions_of_bonding": 1, "is_polar": false, "nearest_neighbours_Å": {"C–H": 1.08, "C–N": 1.34, "C–C": 1.39, "C–Cl": 1.73, "Zn–N": 2.17, "Zn–Cl": 2.47}, "neighbours": {"Zn": "2 N at 2.17 Å (180° apart) and 4 Cl at 2.47 Å [ZnN₂Cl₄ octahedron, angles 86 to 94°]", "C1": "1 H at 1.08 Å and 2 C at 1.39 Å (C–C–C 117°)", "C2": "1 H at 1.08 Å, 1 N at 1.34 Å and 1 C at 1.39 Å (N–C–C 121°)", "C3": "2 C at 1.39 Å (120° apart) and 1 Cl at 1.73 Å", "N": "2 C at 1.34 Å (120° apart) and 1 Zn at 2.17 Å", "H1 and H2": "1 C at 1.08 Å", "Cl1": "2 Zn at 2.47 Å (94° apart)", "Cl2": "1 C at 1.73 Å"}, "shortest_distances_of_other_pairs_Å": {"Zn–Zn": 3.61}, "lowest_mixture_of_other_formulas": [{"formula": "C", "share_of_atoms": 0.367}, {"formula": "NH4Cl", "space_group": "P-43m", "share_of_atoms": 0.36, "formation_energy_eV_per_atom": -0.706, "structure_is_from": "the Materials Project"}, {"formula": "C2Cl6", "space_group": "Pnma", "share_of_atoms": 0.133, "formation_energy_eV_per_atom": -0.301, "structure_is_from": "the Materials Project"}, {"formula": "ZnCl2", "space_group": "P4_2/nmc", "share_of_atoms": 0.12, "formation_energy_eV_per_atom": -1.424, "structure_is_from": "the Materials Project"}, {"formula": "N2", "space_group": "P4_2/mnm", "share_of_atoms": 0.02, "formation_energy_eV_per_atom": -0.047, "structure_is_from": "the Materials Project"}], "energy_above_that_mixture_meV_per_atom": 228}, "measured": ["Measured at 100 K: a = 13.796 Å and c = 3.637 Å (Wang et al., Acta Crystallographica B, 2009; COD 2104472). The relaxed volume is 3.2% smaller. In the measured cell, the relaxed fractional coordinates put every atom but H within 0.05 Å of its measured place, and every H within 0.14 Å. A measured place of H is often rough, above all where it was found with X-rays, which hardly see H and put it too near the atom that it is bonded to."], "notes_on_the_results": {"notes": ["Through its 2 N and 4 Cl, Zn shares edges with 2 Zn. That count leaves out C.", "The strongest bonds, judged by their lengths, form chains, and the shortest contact between those is H–Cl at 2.63 Å. Between atoms other than H it is C–Cl at 3.49 Å.", "No moments survive from a start with parallel spins.", "The band gap is indirect, from M to Z. The least direct gap lies at Z."]}, "run_times": {"relaxation_and_ground_state": ["The learned potential PET-MAD, first guess at the structure, which DFT may not use (50 atoms): 23 s on 4 vCPUs (AMD EPYC).", "r²SCAN+rVV10 single point (50 atoms, 12 k-points, spin-polarised): 18 s on 16 vCPUs (AMD EPYC).", "r²SCAN+rVV10 relaxation, 2 runs (50 atoms): 25 s (56 k-points, 2 steps) and 26 s (12 k-points, 8 steps) on 16 vCPUs (AMD EPYC).", "r²SCAN+rVV10 single point with band energies, 4 runs (50 atoms, 16 k-points): from 21 s (bands at 12 k-points) to 41 s (bands at 50 k-points) on 16 vCPUs (AMD EPYC), summing to 1.9 min.", "Together these used 50 vCPU-minutes."]}}